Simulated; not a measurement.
{"material": "amorphous Zn₃₈Sn₃₃In₂₉ oxide", "nominal_atomic_percent": {"In": 11.72, "O": 59.6, "Sn": 13.33, "Zn": 15.35}, "how_its_cells_were_made": "The learned potential PET-MAD-S 1.6 cooled 6 melts of about 102 atoms (starting temperature 3400 to 4000 K) at 74 to 89 K/ps, with its pressure corrected to DFT's, to 45% of their starting temperature, and then to 300 K in a few ps. VASP, in r²SCAN+rVV10 without spin, then relaxed each glass's atoms and volume at 0 K. Springs kept the hot anions from pairing. So fast a quench leaves more disorder than a real glass has, and the composition may really crystallise or unmix.", "cell": "Number 6 of 6. One cell's values scatter about the glass's.", "atoms_in_the_cell": {"In": 12, "O": 60, "Sn": 13, "Zn": 16}, "structure": {"method": "A learned potential's quench, last relaxed in r²SCAN+rVV10 by our DFT code.", "cubic_cell_side_angstrom": 10.754, "positions_angstrom": {"In": [[2.24, 4.61, 5.91], [10.57, 3.42, 3.68], [3.27, 1.02, 0.6], [8.09, 8.07, 2.51], [5.25, 6.14, 4.62], [6.39, 10.14, 5.25], [3.38, 3.46, 2.7], [4.28, 7.69, 7.35], [5.69, 2.83, 9.9], [0.41, 7.13, 4.53], [10.41, 6.14, 1.32], [6.26, 2.06, 3.01]], "O": [[6.62, 0.86, 9.52], [3.98, 7.43, 9.55], [2.31, 1.64, 2.35], [6.3, 3.22, 7.81], [4.57, 7.79, 2.77], [3.37, 3.05, 6.77], [5.88, 6.35, 8.08], [6.04, 8.95, 8.56], [9.8, 2.05, 9.9], [10.49, 5.14, 10.23], [4.75, 5.07, 2.87], [8.32, 6.22, 1.37], [8.04, 10.02, 6.6], [4.01, 1.51, 9.27], [0.68, 5.91, 6.2], [7.92, 6.94, 9.65], [9.01, 4.71, 8.06], [2.39, 6.92, 3.92], [0.6, 9.37, 8.54], [2.33, 7.85, 0.93], [1.81, 3.64, 4.15], [10.28, 1.4, 4.25], [6.89, 5.01, 5.74], [0.02, 9.77, 5.69], [4.87, 2.47, 1.21], [9.07, 10.23, 9.78], [7.28, 3.85, 0.15], [10.32, 7.94, 2.69], [1.74, 2.21, 10.34], [9.2, 3.8, 5.29], [5.12, 0.27, 6.76], [8.86, 1.78, 7.19], [6.84, 8.8, 0.84], [4.65, 2.59, 4.16], [5.41, 6.0, 0.4], [7.87, 9.73, 3.69], [10.25, 5.47, 3.38], [4.54, 10.2, 0.18], [3.97, 5.75, 6.24], [7.72, 1.17, 1.7], [10.68, 0.0, 2.11], [0.98, 3.9, 7.93], [3.18, 9.59, 8.34], [6.95, 6.52, 3.43], [7.23, 1.53, 4.91], [9.54, 7.33, 7.78], [10.25, 3.37, 1.67], [5.26, 8.14, 5.49], [9.05, 7.19, 5.02], [2.41, 4.87, 1.17], [1.77, 6.6, 8.83], [1.62, 10.26, 0.04], [7.47, 3.9, 3.03], [3.95, 4.11, 9.25], [2.36, 0.57, 5.38], [10.69, 7.97, 0.08], [2.64, 8.54, 6.05], [1.2, 1.1, 7.96], [2.04, 9.57, 3.18], [4.87, 10.3, 3.69]], "Sn": [[1.65, 10.1, 6.89], [1.29, 0.59, 3.68], [0.83, 9.05, 1.59], [7.53, 3.04, 6.25], [3.57, 8.72, 4.25], [2.08, 8.38, 9.71], [8.39, 5.4, 4.37], [0.2, 0.44, 9.67], [6.04, 7.48, 9.94], [4.95, 10.58, 8.78], [0.09, 5.8, 8.15], [6.57, 5.17, 1.75], [2.53, 2.71, 8.54]], "Zn": [[8.0, 0.31, 8.25], [3.41, 5.62, 10.32], [7.76, 6.25, 7.62], [5.15, 9.38, 1.84], [0.9, 3.7, 0.41], [8.48, 5.1, 10.01], [8.77, 2.58, 0.76], [10.0, 2.98, 8.2], [7.42, 10.59, 0.26], [8.98, 0.35, 2.96], [3.2, 6.5, 2.15], [9.39, 0.52, 5.77], [9.33, 8.32, 9.49], [4.1, 1.56, 5.67], [9.28, 8.57, 6.34], [4.98, 4.63, 7.55]]}}, "density": {"method": "The volume that VASP's r²SCAN+rVV10 gave after the learned potential's quench.", "known_error": "It was 4% from the measured density (root mean square) in 45 oxide glasses and dense films.", "g_per_cm3": 6.58}, "thermal_conductivity": {"method": "Calculated by the harmonic theory of Allen and Feldman, in r²SCAN+rVV10 without spin, by our plane-wave PAW DFT code. That relaxed the cell's atoms again at its volume, to 0.003 eV/Å, and found its force constants by perturbation theory, at 500 eV and Γ. They were interpolated to 4×4×4 wavevectors, with the long-ranged forces of the Born charges. A mode's diffusivity sums its couplings to the others by the heat flux, and we gave that sum's delta function a Gaussian's standard deviation of 0.98 meV, which is four spacings of the lower half of the modes. The modes have Bose–Einstein statistics, and the structure is frozen at every temperature. Anharmonicity, the long free paths of sound waves, any electrons' heat and a film's interfaces are left out.", "known_error": "It usually reads low, and it failed its check on films. For about 55 bulk oxide glasses at room temperature, it gave a median 0.8 of the measured value, and 0.65 to 1.1 for eight in ten. About a quarter of those were measured as diffusivities, which we multiplied by our own heat capacities. For 19 oxide and nitride films the median was 0.8 too, but that range was 0.5 to 1.6, and it predicted the changes between one laboratory's films no better than assuming none. In–Zn and In–Ga–Zn oxides read 0.45 to 0.75, and no oxide of Hf or Zr could be checked. Other temperatures are nearly unchecked, and the cold values can be much lower still, as Si₃N₄'s was at 100 K.", "at_300_k_w_per_m_k": 0.84, "along_x_y_and_z_at_300_k_w_per_m_k": [0.797, 0.84, 0.882], "by_temperature_w_per_m_k": {"100 K": 0.473, "150 K": 0.622, "200 K": 0.723, "250 K": 0.792, "300 K": 0.84, "400 K": 0.897, "500 K": 0.927, "600 K": 0.946}}, "dielectric_response": {"method": "Perturbation theory in r²SCAN+rVV10 by our DFT code, on a shifted 2×2×2 mesh, with the ions' part from the harmonic modes at Γ. One soft mode can dominate that part in a cell.", "known_error": "These weren't themselves checked against measurements. In 356 oxide cells both constants were a median 2% above those of a method in VASP, whose static constant erred by about 25% against measured oxides. That one was 1.6 to 1.8 times too high for five of nine films with much La or Zr, and only 0.4 to 0.6 of the four highest measured constants, those of Nb₂O₅, SrTa₂O₆, LaLuO₃ and a bismuth borate.", "electronic_dielectric_constant": 4.51, "static_dielectric_constant": 18.1, "mean_born_charges_e": {"In": 3.33, "O": -2.13, "Sn": 4.03, "Zn": 2.2}}, "run_times": ["r²SCAN+rVV10 relaxation, perturbation theory with a field and Allen–Feldman sums in our DFT code (101 atoms): 734 s on 16 vCPUs (AMD EPYC)."]}